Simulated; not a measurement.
{"formula": "Ag4CdGe2S7", "space_group": "Cc", "property": "Raman spectrum", "method": {"name": "harmonic modes at Γ, from force constants, Born charges and Raman tensors by perturbation theory in r²SCAN, with Placzek's formula for a powder's areas at 532 nm and 300 K, off resonance", "program": "The DFT code, with our own scripts for the modes, their symmetries and their areas", "known_error": "In our tests on 40 insulators, half of 110 measured Raman lines were met within 1.4%, and nine in ten within 7%; the line of largest area was the one that is measured strongest in 8 of 10 crystals (whose spectra we took from memory), and no efficiency was set against a measured one."}, "notes": ["Strongest means of largest area. Widths aren't calculated, and a narrow line may stand taller.", "Only a few kinds of bond are examined in naming a mode's motion, so it may also stretch others.", "Stability away from Γ wasn't calculated.", "The remaining notes are on the crystal's structure and ground state.", "r²SCAN puts Cu's and Ag's filled d levels too high, so such a compound's gap is typically 0.6 to 1.1 eV too narrow, and can close."], "caution": "Some of these results are doubtful; see the notes after them.", "values": {"lines_allowed_by_symmetry": 81, "strongest_line_cm-1": 366, "strongest_line_percent_of_area": 17, "strongest_line_efficiency_1e-9_per_cm_per_sr": 2100, "total_efficiency_1e-9_per_cm_per_sr": 12000, "lines": [{"frequency_cm-1": 24, "symmetry": "A′", "area_percent_of_strongest": null, "kinetic_energy_and_motion": "Ag 83%"}, {"frequency_cm-1": 27, "symmetry": "A″", "area_percent_of_strongest": null, "kinetic_energy_and_motion": "Ag 87%"}, {"frequency_cm-1": 30, "symmetry": "A′", "area_percent_of_strongest": null, "kinetic_energy_and_motion": "Ag 78%"}, {"frequency_cm-1": 30, "symmetry": "A″", "area_percent_of_strongest": null, "kinetic_energy_and_motion": "Ag 88%"}, {"frequency_cm-1": 32, "symmetry": "A′", "area_percent_of_strongest": null, "kinetic_energy_and_motion": "Ag 85%"}, {"frequency_cm-1": 33, "symmetry": "A″", "area_percent_of_strongest": null, "kinetic_energy_and_motion": "Ag 80%"}, {"frequency_cm-1": 36, "symmetry": "A″", "area_percent_of_strongest": null, "kinetic_energy_and_motion": "Ag 74%, S 17%"}, {"frequency_cm-1": 37, "symmetry": "A′", "area_percent_of_strongest": null, "kinetic_energy_and_motion": "Ag 83%"}, {"frequency_cm-1": 39, "symmetry": "A″", "area_percent_of_strongest": null, "kinetic_energy_and_motion": "Ag 74%"}, {"frequency_cm-1": 41, "symmetry": "A″", "area_percent_of_strongest": null, "kinetic_energy_and_motion": "Ag 58%, Cd 25%"}, {"frequency_cm-1": 43, "symmetry": "A′", "area_percent_of_strongest": null, "kinetic_energy_and_motion": "Ag 82%"}, {"frequency_cm-1": 45, "symmetry": "A″", "area_percent_of_strongest": null, "kinetic_energy_and_motion": "Ag 76%"}, {"frequency_cm-1": 45, "symmetry": "A′", "area_percent_of_strongest": null, "kinetic_energy_and_motion": "Ag 61%, Cd 27%"}, {"frequency_cm-1": 47, "symmetry": "A′", "area_percent_of_strongest": null, "kinetic_energy_and_motion": "Ag 73%"}, {"frequency_cm-1": 48, "symmetry": "A″", "area_percent_of_strongest": null, "kinetic_energy_and_motion": "Ag 70%, Cd 20%"}, {"frequency_cm-1": 52, "symmetry": "A′", "area_percent_of_strongest": 1, "kinetic_energy_and_motion": "Ag 83%"}, {"frequency_cm-1": 58, "symmetry": "A″", "area_percent_of_strongest": 5, "kinetic_energy_and_motion": "Ag 61%, Cd 22%"}, {"frequency_cm-1": 60, "symmetry": "A″", "area_percent_of_strongest": 2, "kinetic_energy_and_motion": "Ag 68%"}, {"frequency_cm-1": 63, "symmetry": "A′", "area_percent_of_strongest": 4, "kinetic_energy_and_motion": "Ag 58%, Cd 18%"}, {"frequency_cm-1": 64, "symmetry": "A″", "area_percent_of_strongest": 1, "kinetic_energy_and_motion": "Ag 67%"}, {"frequency_cm-1": 66, "symmetry": "A′", "area_percent_of_strongest": 16, "kinetic_energy_and_motion": "Ag 43%, Cd 38%"}, {"frequency_cm-1": 68, "symmetry": "A′", "area_percent_of_strongest": 1, "kinetic_energy_and_motion": "Ag 68%"}, {"frequency_cm-1": 70, "symmetry": "A″", "area_percent_of_strongest": "<1", "kinetic_energy_and_motion": "Ag 38%, Cd 38%"}, {"frequency_cm-1": 74, "symmetry": "A′", "area_percent_of_strongest": 2, "kinetic_energy_and_motion": "Ag 39%, Cd 39%"}, {"frequency_cm-1": 77, "symmetry": "A′", "area_percent_of_strongest": 4, "kinetic_energy_and_motion": "Ag 65%"}, {"frequency_cm-1": 78, "symmetry": "A″", "area_percent_of_strongest": "<1", "kinetic_energy_and_motion": "Ag 68%, Ge 16%"}, {"frequency_cm-1": 90, "symmetry": "A″", "area_percent_of_strongest": "<1", "kinetic_energy_and_motion": "Ag 62%, Cd 28%"}, {"frequency_cm-1": 109, "symmetry": "A′", "area_percent_of_strongest": 10, "kinetic_energy_and_motion": "Ge 34%, S 25%, Ag 23%"}, {"frequency_cm-1": 116, "symmetry": "A″", "area_percent_of_strongest": 2, "kinetic_energy_and_motion": "Ge 38%, Ag 24%, S 24%"}, {"frequency_cm-1": 117, "symmetry": "A″", "area_percent_of_strongest": 5, "kinetic_energy_and_motion": "Ge 37%, S 30%, Ag 19%"}, {"frequency_cm-1": 123, "symmetry": "A′", "area_percent_of_strongest": 8, "kinetic_energy_and_motion": "Ge 39%, Ag 35%, S 21%"}, {"frequency_cm-1": 127, "symmetry": "A″", "area_percent_of_strongest": "<1", "kinetic_energy_and_motion": "Ge 54%, S 33%; shifts Ge₂S₇ groups"}, {"frequency_cm-1": 133, "symmetry": "A″", "area_percent_of_strongest": 2, "kinetic_energy_and_motion": "Ge 47%, S 26%, Ag 24%"}, {"frequency_cm-1": 133, "symmetry": "A′", "area_percent_of_strongest": 4, "kinetic_energy_and_motion": "Ge 38%, S 27%, Ag 24%"}, {"frequency_cm-1": 134, "symmetry": "A′", "area_percent_of_strongest": 1, "kinetic_energy_and_motion": "Ge 45%, S 28%, Ag 17%"}, {"frequency_cm-1": 139, "symmetry": "A″", "area_percent_of_strongest": 2, "kinetic_energy_and_motion": "Ge 43%, S 27%, Ag 17%"}, {"frequency_cm-1": 140, "symmetry": "A′", "area_percent_of_strongest": 5, "kinetic_energy_and_motion": "Ge 43%, Ag 25%, S 25%"}, {"frequency_cm-1": 158, "symmetry": "A′", "area_percent_of_strongest": 7, "kinetic_energy_and_motion": "Ge 63%, S 31%; bends Ge₂S₇ groups"}, {"frequency_cm-1": 169, "symmetry": "A″", "area_percent_of_strongest": "<1", "kinetic_energy_and_motion": "Ge 58%, S 27%; bends Ge₂S₇ groups"}, {"frequency_cm-1": 181, "symmetry": "A″", "area_percent_of_strongest": 6, "kinetic_energy_and_motion": "S 85%; bends Ge₂S₇ groups"}, {"frequency_cm-1": 183, "symmetry": "A′", "area_percent_of_strongest": 18, "kinetic_energy_and_motion": "S 84%; bends Ge₂S₇ groups"}, {"frequency_cm-1": 192, "symmetry": "A′", "area_percent_of_strongest": 11, "kinetic_energy_and_motion": "S 87%; bends Ge₂S₇ groups"}, {"frequency_cm-1": 198, "symmetry": "A″", "area_percent_of_strongest": 3, "kinetic_energy_and_motion": "S 87%; stretches Ag–S"}, {"frequency_cm-1": 209, "symmetry": "A′", "area_percent_of_strongest": 17, "kinetic_energy_and_motion": "S 84%; bends Ge₂S₇ groups"}, {"frequency_cm-1": 209, "symmetry": "A″", "area_percent_of_strongest": 8, "kinetic_energy_and_motion": "S 90%; bends Ge₂S₇ groups"}, {"frequency_cm-1": 210, "symmetry": "A′", "area_percent_of_strongest": 11, "kinetic_energy_and_motion": "S 90%; bends Ge₂S₇ groups"}, {"frequency_cm-1": 211, "symmetry": "A″", "area_percent_of_strongest": 6, "kinetic_energy_and_motion": "S 88%; bends Ge₂S₇ groups"}, {"frequency_cm-1": 220, "symmetry": "A″", "area_percent_of_strongest": 8, "kinetic_energy_and_motion": "S 87%; bends Ge₂S₇ groups"}, {"frequency_cm-1": 224, "symmetry": "A′", "area_percent_of_strongest": 15, "kinetic_energy_and_motion": "S 89%; bends Ge₂S₇ groups"}, {"frequency_cm-1": 230, "symmetry": "A″", "area_percent_of_strongest": 4, "kinetic_energy_and_motion": "S 88%; bends Ge₂S₇ groups"}, {"frequency_cm-1": 235, "symmetry": "A′", "area_percent_of_strongest": 9, "kinetic_energy_and_motion": "S 82%; bends Ge₂S₇ groups"}, {"frequency_cm-1": 237, "symmetry": "A″", "area_percent_of_strongest": 4, "kinetic_energy_and_motion": "S 84%; bends Ge₂S₇ groups"}, {"frequency_cm-1": 239, "symmetry": "A′", "area_percent_of_strongest": 13, "kinetic_energy_and_motion": "S 90%; bends Ge₂S₇ groups"}, {"frequency_cm-1": 241, "symmetry": "A′", "area_percent_of_strongest": 13, "kinetic_energy_and_motion": "S 91%; bends Ge₂S₇ groups"}, {"frequency_cm-1": 242, "symmetry": "A″", "area_percent_of_strongest": 5, "kinetic_energy_and_motion": "S 88%; bends Ge₂S₇ groups"}, {"frequency_cm-1": 243, "symmetry": "A″", "area_percent_of_strongest": "<1", "kinetic_energy_and_motion": "S 89%; bends Ge₂S₇ groups"}, {"frequency_cm-1": 248, "symmetry": "A′", "area_percent_of_strongest": 50, "kinetic_energy_and_motion": "S 95%; bends Ge₂S₇ groups"}, {"frequency_cm-1": 255, "symmetry": "A′", "area_percent_of_strongest": 11, "kinetic_energy_and_motion": "S 83%; bends Ge₂S₇ groups"}, {"frequency_cm-1": 257, "symmetry": "A″", "area_percent_of_strongest": 7, "kinetic_energy_and_motion": "S 88%; bends Ge₂S₇ groups"}, {"frequency_cm-1": 263, "symmetry": "A′", "area_percent_of_strongest": 2, "kinetic_energy_and_motion": "S 86%; bends Ge₂S₇ groups"}, {"frequency_cm-1": 267, "symmetry": "A′", "area_percent_of_strongest": 1, "kinetic_energy_and_motion": "S 90%; bends Ge₂S₇ groups"}, {"frequency_cm-1": 270, "symmetry": "A″", "area_percent_of_strongest": 5, "kinetic_energy_and_motion": "S 86%; bends Ge₂S₇ groups"}, {"frequency_cm-1": 271, "symmetry": "A″", "area_percent_of_strongest": 5, "kinetic_energy_and_motion": "S 90%; bends Ge₂S₇ groups"}, {"frequency_cm-1": 272, "symmetry": "A′", "area_percent_of_strongest": 4, "kinetic_energy_and_motion": "S 87%; bends Ge₂S₇ groups"}, {"frequency_cm-1": 274, "symmetry": "A″", "area_percent_of_strongest": "<1", "kinetic_energy_and_motion": "S 91%; bends Ge₂S₇ groups"}, {"frequency_cm-1": 299, "symmetry": "A″", "area_percent_of_strongest": 2, "kinetic_energy_and_motion": "S 86%; stretches Ge–S"}, {"frequency_cm-1": 299, "symmetry": "A′", "area_percent_of_strongest": 35, "kinetic_energy_and_motion": "S 85%; stretches Ge–S"}, {"frequency_cm-1": 333, "symmetry": "A″", "area_percent_of_strongest": 3, "kinetic_energy_and_motion": "S 84%, Ge 15%; stretches Ge–S"}, {"frequency_cm-1": 336, "symmetry": "A′", "area_percent_of_strongest": 37, "kinetic_energy_and_motion": "S 85%; stretches Ge–S antisymmetrically"}, {"frequency_cm-1": 353, "symmetry": "A′", "area_percent_of_strongest": 2, "kinetic_energy_and_motion": "S 87%; stretches Ge–S"}, {"frequency_cm-1": 353, "symmetry": "A″", "area_percent_of_strongest": "<1", "kinetic_energy_and_motion": "S 94%; stretches Ge–S"}, {"frequency_cm-1": 363, "symmetry": "A″", "area_percent_of_strongest": 3, "kinetic_energy_and_motion": "S 81%, Ge 19%; stretches Ge–S"}, {"frequency_cm-1": 366, "symmetry": "A′", "area_percent_of_strongest": 100, "kinetic_energy_and_motion": "S 81%, Ge 18%; stretches Ge–S"}, {"frequency_cm-1": 372, "symmetry": "A′", "area_percent_of_strongest": 7, "kinetic_energy_and_motion": "S 70%, Ge 30%; stretches Ge–S antisymmetrically"}, {"frequency_cm-1": 379, "symmetry": "A″", "area_percent_of_strongest": 8, "kinetic_energy_and_motion": "S 68%, Ge 32%; stretches Ge–S antisymmetrically"}, {"frequency_cm-1": 382, "symmetry": "A′", "area_percent_of_strongest": 22, "kinetic_energy_and_motion": "S 73%, Ge 27%; stretches Ge–S antisymmetrically"}, {"frequency_cm-1": 389, "symmetry": "A″", "area_percent_of_strongest": 4, "kinetic_energy_and_motion": "S 71%, Ge 29%; stretches Ge–S antisymmetrically"}, {"frequency_cm-1": 395, "symmetry": "A′", "area_percent_of_strongest": 30, "kinetic_energy_and_motion": "S 76%, Ge 24%; stretches Ge–S"}, {"frequency_cm-1": 403, "symmetry": "A″", "area_percent_of_strongest": 3, "kinetic_energy_and_motion": "S 72%, Ge 28%; stretches Ge–S antisymmetrically"}, {"frequency_cm-1": 410, "symmetry": "A′", "area_percent_of_strongest": 4, "kinetic_energy_and_motion": "S 67%, Ge 33%; stretches Ge–S antisymmetrically"}, {"frequency_cm-1": 415, "symmetry": "A″", "area_percent_of_strongest": 2, "kinetic_energy_and_motion": "S 67%, Ge 33%; stretches Ge–S antisymmetrically"}], "optical_modes_by_where_symmetry_allows_them": {"Raman and infrared": "40A′ + 41A″"}, "mean_electronic_permittivity": 6.63}, "structure": {"cell": {"a": 17.568, "b": 6.834, "c": 10.588, "beta": 93.36}, "sites": [["Ag", "4a", 0, 0.1178, 0], ["Ag", "4a", 0.0683, 0.2998, 0.3547], ["Ag", "4a", 0.2182, 0.3148, 0.0744], ["Ag", "4a", 0.2752, 0.1703, 0.4543], ["Cd", "4a", 0.4275, 0.1697, 0.1657], ["Ge", "4a", 0.138, 0.1799, 0.711], ["Ge", "4a", 0.349, 0.3279, 0.7849], ["S", "4a", 0.046, 0.3245, 0.8143], ["S", "4a", 0.1098, 0.1252, 0.1656], ["S", "4a", 0.1636, 0.3421, 0.5412], ["S", "4a", 0.2445, 0.1722, 0.8571], ["S", "4a", 0.3185, 0.3591, 0.2557], ["S", "4a", 0.3895, 0.1852, 0.6127], ["S", "4a", 0.4398, 0.2917, 0.9379]], "relaxed_in": "r²SCAN", "starting_structure": "a calculated one from the Materials Project"}, "ground_state": {"method": "r²SCAN", "program": "dft", "energy_above_hull_meV_per_atom": 4, "magnetic_order": "none"}, "notes_on_the_results": {"notes": ["Its lines under 50 cm⁻¹ aren't counted among the strongest, in the shares or in the efficiencies. They lie close to the laser's own line, and their areas go nearly as the inverse square of an unsure frequency. As calculated, and in percent of the strongest line above 50 cm⁻¹, those areas are 20 at 24, under 1 at 27, 3 at 30, 5 at 30, 22 at 32, under 1 at 33, 3 at 36, 13 at 37, 6 at 39, under 1 at 41, 1 at 43, under 1 at 45, 2 at 45, 4 at 47 and under 1 at 48 cm⁻¹.", "In the vibration at 366 cm⁻¹, with the largest move of an atom taken as 0.1 Å, the first-order changes of length include −0.05 to +0.13 Å for Ge–S (2.18 to 2.36 Å long, and changing most at 2.22), −0.04 to +0.01 Å for Ag–S (2.48 to 2.70 Å long, and changing most at 2.62) and −0.04 to −0.02 Å for Cd–S (2.54 to 2.57 Å long, and changing most at 2.54).", "For the three strongest lines above 50 cm⁻¹, the sites with at least 15% of the kinetic energy are: S5 (40%) and S1 (25%) in the A′ line at 366 cm⁻¹; S7 (30%), S1 (24%) and S5 (16%) in the A′ line at 248 cm⁻¹; S4 (72%) in the A′ line at 336 cm⁻¹. An element's sites are numbered in the structure's order.", "With a least direct gap of only 1.23 eV in r²SCAN, the Raman strengths are rough, and in our test a gap of 1.2 eV gave ZnO the wrong strongest line. They grow fast as a gap narrows, so any error in the gap shows in them, and a laser of 2.33 eV that is near the real gap, or above it, gives other strengths, by resonance.", "Polar modes are given at their transverse frequencies, with only the Raman area that is scattered within about 15 cm⁻¹ of those. Their longitudinal and oblique waves scatter at other frequencies, up to 423 cm⁻¹, and are left out of the lines, the total and the shares."]}, "run_times": {"this_property": ["r²SCAN DFPT Γ-point phonons, permittivity and Born charges with their ground state (28 atoms, 45 k-points, 144-point k-mesh for the density and further k-points of its own for the field's response): 17 min on 16 vCPUs (AMD EPYC).", "r²SCAN DFPT Raman tensors and χ⁽²⁾ with their ground state (28 atoms, 48 k-points, 320-point k-mesh for the density and further k-points of its own for the field's response): 29 min on 32 vCPUs (AMD EPYC).", "Together these used 20 vCPU-hours."]}}